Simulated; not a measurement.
{"formula": "Bi3InO6", "space_group": "R-3", "property": "point defect", "of": {"defect": "O vacancy", "site": ["O", "18f", 0.0562, 0.2017, 0.3936]}, "method": {"name": "HSE06 supercell at one k-point, with the atoms held where r²SCAN left them after a search in PBEsol, and corrected for its size", "program": "VASP 6.6.1, with our DFT code for the band gap and the permittivities, and pydefect 0.10.1 for the correction", "known_error": "Seven anion vacancies' levels were 0.5 eV from measured ones on average."}, "notes": ["In such a compound of Bi, HSE06's gap may be too wide as well as too narrow, and the levels' depths err with it.", "The remaining notes are on the crystal's structure and ground state.", "With spin–orbit coupling a gap in r²SCAN is usually too narrow, so it needn't be nearer the real one than the gap without."], "caution": "Some of these results are doubtful; see the notes after them.", "values": {"host_band_gap_eV": 3.38, "stable_charges": [2, 0], "further_charges_may_be_stable": true, "transition_levels": [{"charges": "+2/0", "above_valence_band_eV": 2.02, "below_conduction_band_eV": 1.37}]}, "structure": {"cell": {"a": 10.327, "c": 10.749}, "sites": [["Bi", "18f", 0.05, 0.2571, 0.2031], ["In", "3a", 0, 0, 0], ["In", "3b", 0, 0, 0.5], ["O", "18f", 0.0202, 0.1725, 0.8715], ["O", "18f", 0.0562, 0.2017, 0.3936]], "relaxed_in": "r²SCAN", "starting_structure": "a calculated one from the Alexandria database"}, "ground_state": {"method": "r²SCAN", "program": "our DFT code", "energy_above_hull_meV_per_atom": 59, "magnetic_order": "none"}, "notes_on_the_results": {"notes": ["Charges from +2 to 0 were calculated, in a supercell of 60 atoms whose images lie 10.3 Å apart. There, at one mean-value k-point, away from Γ, VASP relaxed eight defect structures with PBEsol, and then, with r²SCAN, the best at each charge that the defect held. A relaxation stops, often at its first step in the second functional, once it is predicted to gain under 4 meV more in the first or 8 meV in the second, and that gain is counted. One that runs out of steps may have up to 50 meV left. The size correction (after Kumagai and Oba) uses a static permittivity of 15 to 28 by axis. Of two sites it is on the one that is lowest at a charge of +2, by 0.01 eV in PBEsol. Its other charges were started only there, and on another site its levels may differ.", "VASP then ran HSE06 on three of the defect's structures and on the perfect cell, with the atoms held. Those are the states that were stable in r²SCAN or might become so, and the hybrid hasn't tested any other charge. The valence-band top is the perfect cell's highest level, moved by r²SCAN's step from its k-point to the true top, and the gap of 3.4 eV is HSE06's by our DFT code. These values leave out spin–orbit coupling, which narrows the ground state's gap by 0.23 eV.", "As the Fermi level rises through the gap, the defect's charge goes from +2 to 0. (+2/0) lies 2.02 eV above the valence-band top and 1.37 eV below the conduction-band bottom. It takes more than one electron at once (negative U), and there the charge +1 lies 0.30 eV higher. No negative state was found to be stable in the gap.", "Counting from the valence-band top, the study from r²SCAN's energies, in the same gap, has (+2/0) at 1.98 eV.", "At a charge of +2, its 2 nearest Bi (at first 2.14 to 2.37 Å away) move about 0.15 Å outwards, and its nearest In (at first 2.19 Å away) moves about 0.3 Å outwards. At a charge of 0, its 2 nearest Bi (at first 2.14 to 2.37 Å away) move by up to 0.2 Å outwards and 0.3 Å inwards, and its nearest In (at first 2.19 Å away) moves about 0.1 Å inwards.", "No run was made at a negative charge, since the search stops where PBEsol shows no level of the defect's own for more electrons, so such a state isn't ruled out.", "The remaining notes are on the crystal's structure and ground state.", "Without spin–orbit coupling, a wide gap in r²SCAN of an oxide of Bi is typically within about 10% of the measured edge of absorption."]}, "run_times": {"this_property": ["Our DFT code, r²SCAN single point (20 atoms, 54 k-points): 14 s on 4 vCPUs (Intel Xeon Platinum 8488C).", "Our DFT code, HSE06 single point with band energies (20 atoms, 54 k-points, bands at 3 k-points): 2.9 min on 16 vCPUs (AMD EPYC).", "Our DFT code, r²SCAN single point with band energies (20 atoms, 81 k-points, bands at 4 k-points): 11 s on 4 vCPUs (Intel Xeon 6975P-C).", "Our DFT code, r²SCAN DFPT Γ-point phonons, permittivity and Born charges with their ground state (20 atoms, 54 k-points, further k-points of its own for the field's response): 74 s on 16 vCPUs (AMD EPYC).", "pydefect, finite-size charge corrections, 9 runs: 2 to 3 s each on 4 vCPUs, summing to 19 s.", "Its runs, timed or not, include those on the perfect crystal, and the semilocal search for the defect's structures."]}}